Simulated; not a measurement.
{"material": "amorphous Ge₂₁Sb₁₃Te₆₆", "nominal_atomic_percent": {"Ge": 21.0, "Sb": 13.0, "Te": 66.0}, "how_its_cells_were_made": "A learned potential (a NEP) cooled 6 melts of about 100 atoms (starting temperature 1200 K) at 0.7 to 2.1 K/ps, under 0.3 GPa, and another, PET-MAD, annealed them. VASP, in r²SCAN+rVV10 without spin, then relaxed each glass's atoms and volume at 0 K. The melts were cooled under a load, which was chosen to bring six trial glasses near their measured densities. So fast a quench leaves more disorder than a real glass has, and the composition may really crystallise or unmix.", "cell": "Number 1 of 6. One cell's values scatter about the glass's.", "atoms_in_the_cell": {"Ge": 21, "Sb": 12, "Te": 65}, "structure": {"method": "A learned potential's quench, last relaxed in r²SCAN+rVV10 by our DFT code.", "cubic_cell_side_angstrom": 14.914, "positions_angstrom": {"Ge": [[8.69, 12.86, 4.09], [4.26, 13.96, 6.38], [11.82, 6.98, 11.29], [12.76, 13.75, 14.87], [9.76, 6.98, 12.82], [9.6, 3.87, 10.0], [9.2, 10.9, 12.48], [1.17, 12.67, 14.03], [2.48, 5.76, 6.54], [2.16, 2.18, 7.83], [6.7, 1.83, 3.24], [12.91, 6.55, 0.13], [5.29, 2.96, 14.07], [3.79, 8.65, 8.71], [6.06, 1.52, 8.44], [0.27, 14.02, 5.78], [8.67, 9.43, 0.78], [12.04, 2.5, 12.73], [11.18, 9.5, 5.42], [2.42, 10.5, 11.17], [6.95, 5.29, 2.31]], "Sb": [[0.87, 1.18, 12.46], [12.04, 3.28, 2.73], [6.06, 9.32, 11.71], [14.85, 6.89, 3.55], [8.33, 8.6, 4.31], [14.49, 3.44, 5.96], [14.39, 10.81, 8.29], [2.28, 10.64, 4.87], [14.37, 10.79, 2.43], [3.1, 4.91, 10.75], [9.88, 14.69, 9.89], [9.16, 4.37, 5.36]], "Te": [[10.13, 11.4, 7.05], [10.28, 13.99, 5.84], [10.68, 13.03, 12.12], [7.32, 14.05, 2.16], [13.97, 7.31, 12.74], [3.84, 7.96, 6.19], [5.5, 7.1, 9.93], [14.61, 0.24, 8.35], [6.01, 9.12, 2.74], [13.22, 0.22, 11.72], [12.58, 2.01, 7.68], [12.66, 13.08, 8.17], [8.1, 5.38, 11.41], [1.39, 8.43, 9.83], [12.06, 9.09, 9.76], [7.39, 7.59, 13.99], [0.84, 12.59, 11.39], [12.07, 4.7, 9.95], [3.56, 0.49, 9.33], [7.15, 13.93, 9.35], [14.68, 5.08, 1.36], [10.52, 7.83, 7.66], [13.94, 9.64, 5.75], [12.44, 5.15, 5.0], [0.52, 3.42, 10.45], [6.32, 4.27, 4.67], [7.54, 3.26, 0.72], [10.4, 11.27, 2.77], [4.58, 11.05, 9.63], [0.26, 5.94, 7.81], [3.7, 12.08, 14.43], [4.64, 12.27, 4.18], [14.36, 10.85, 14.53], [12.41, 13.25, 2.7], [2.88, 5.99, 13.4], [1.45, 12.79, 3.17], [4.85, 0.44, 14.87], [1.8, 12.38, 7.48], [1.99, 4.79, 4.19], [14.13, 1.62, 3.57], [14.81, 3.67, 13.23], [7.8, 7.08, 6.63], [8.86, 2.72, 7.78], [10.82, 5.12, 14.42], [7.02, 11.49, 5.63], [9.2, 13.97, 14.78], [6.43, 0.56, 5.89], [9.27, 6.47, 2.6], [12.39, 8.27, 2.04], [7.43, 11.54, 14.36], [4.83, 6.76, 1.78], [11.35, 1.22, 0.25], [4.14, 4.05, 7.67], [3.15, 9.53, 13.51], [2.44, 0.83, 5.42], [4.52, 2.52, 11.46], [4.06, 1.45, 2.4], [8.46, 9.74, 10.31], [0.4, 14.83, 0.36], [3.31, 4.07, 0.52], [9.78, 1.93, 3.93], [9.31, 1.83, 11.68], [10.87, 9.56, 13.96], [1.83, 8.88, 2.44], [5.75, 13.36, 11.67]]}}, "density": {"method": "The volume that VASP's r²SCAN+rVV10 gave after the learned potential's quench.", "known_error": "It was about 4% under the measured density in 32 chalcogenide glasses and films.", "g_per_cm3": 5.65}, "thermal_conductivity": {"method": "Calculated by the harmonic theory of Allen and Feldman, in r²SCAN+rVV10 without spin, by our plane-wave PAW DFT code. That relaxed the cell's atoms again at its volume, to 0.003 eV/Å, and found its force constants by perturbation theory, at 300 eV and Γ. They were interpolated to 4×4×4 wavevectors. The long-ranged forces of the Born charges are left out in this cell, where the filled and empty levels at that k-point, which may be a defect's, lie within 0.5 eV, and the levels there are smeared by 0.05 eV. A mode's diffusivity sums its couplings to the others by the heat flux, and we gave that sum's delta function a Gaussian's standard deviation of 0.28 meV, which is four spacings of the lower half of the modes. The modes have Bose–Einstein statistics, and the structure is frozen at every temperature. Anharmonicity, the long free paths of sound waves, any electrons' heat and a film's interfaces are left out.", "known_error": "It usually reads low, and it failed its check on changes. For about 35 chalcogenide glasses and films at room temperature, it gave a median of about 0.75 of the measured value, and 0.6 to 1.15 for eight in ten. Most bulk selenides read about 0.7, as did Ge₂Sb₂Te₅, the best-measured film, while one laboratory's films and two Te-rich glasses mostly read high. It followed the changes among bulk Ge–Ga–Se glasses, but among like tellurides it did worse than assuming none. Other temperatures are unchecked, and many such glasses soften or crystallise below 600 K.", "at_300_k_w_per_m_k": 0.153, "along_x_y_and_z_at_300_k_w_per_m_k": [0.148, 0.161, 0.149], "by_temperature_w_per_m_k": {"100 K": 0.144, "150 K": 0.149, "200 K": 0.151, "250 K": 0.152, "300 K": 0.153, "400 K": 0.153, "500 K": 0.154, "600 K": 0.154}}, "notes_on_the_results": {"remarks": ["1 of the 6 melts showed Bragg peaks at first, and ended amorphous only when cooled again, faster."]}, "run_times": ["r²SCAN+rVV10 relaxation, perturbation theory and Allen–Feldman sums in our DFT code (98 atoms): 983 s on 16 vCPUs (AMD EPYC)."]}